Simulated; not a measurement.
{"formula": "CsMoCl6", "space_group": "R3m", "property": "orbital make-up of the electronic states", "method": {"name": "r²SCAN+U+rVV10 (U = 2.7 eV on Mo), with Löwdin's projections of the states", "program": "our DFT code", "known_error": "In our tests on eleven compounds of Cr to Ni, VASP's U, which acts on other orbitals than our DFT code's, gave the d states 1 to 9 points more of the valence edge, in one made the lowest empty state another band's, and moved the d states' centre up by up to 0.4 eV and the anion's p down by up to 0.6 in the five where those were compared, while another choice of orbitals often changes a share by 10 to 60% of itself."}, "notes": ["Our DFT code projects the states on free atoms' orbitals, made orthogonal by Löwdin's method, and our own script averages over energy, so counts and shares are approximate.", "A shell's centre is the mean energy of the middle 80% of its filled states, over all its element's atoms, and its marks are the means around their 10% and 90% points. Its count includes its share of the bonds, so a formally empty shell has one too.", "Energies are from the valence-band top, and states are counted down to −17 eV. A shell may have gaps between its marks, so its centre is a mean and needn't be a level. Weight in a distant band can pull a mark far out, and the centre too.", "The U lowers the filled states of the shell that it acts on and raises the empty ones, so these figures depend on its size.", "The shares of the highest filled and the lowest empty state are means over any states that are degenerate with them. Those within 0.3 eV can differ, since a flatter band nearby can outweigh that state.", "The rest of the states lies in shells that aren't named, such as most elements' outer s, or in no orbital, as between the atoms. Most metals' empty p shells aren't projected on, so their neighbours' counts and shares take in part of that weight.", "The empty d shell of Cs isn't projected on, so the other atoms' shares take in part of that weight.", "These states are calculated without spin–orbit coupling, which would split Cs 5p.", "The remaining notes are on the crystal's structure and ground state.", "r²SCAN+U+rVV10 can choose the wrong magnetic order, or give one to a crystal that really has none.", "With a U, an order of the d orbitals can distort a crystal far more than it really does."], "caution": "The crystal's structure or ground state is in some doubt; see the notes after the results.", "structure": {"cell": {"a": 7.108, "c": 17.384}, "sites": [["Cs", "3a", 0, 0, 0], ["Mo", "3a", 0, 0, 0.249], ["Cl", "9b", 0.156, 0.844, 0.3265], ["Cl", "9b", 0.1769, 0.8231, 0.8389]], "relaxed_in": "r²SCAN+U+rVV10 (U = 2.7 eV on Mo)", "starting_structure": "a calculated one, made by putting other elements into a structure from the Materials Project or the Crystallography Open Database and relaxing it with the learned potential PET-OMat"}, "values": {"filled_shells": {"Cs 5p": {"electrons_per_atom": 6.0, "centre_eV": -6.2, "lower_mark_eV": -6.3, "upper_mark_eV": -5.4}, "Mo 4d": {"electrons_per_atom": 4.4, "centre_eV": null, "lower_mark_eV": null, "upper_mark_eV": -1.7}, "Cl 3p": {"electrons_per_atom": 5.4, "centre_eV": -1.95, "lower_mark_eV": -3.9, "upper_mark_eV": -0.7}}, "shares_within_0.3_eV_of_the_valence_band_top_percent": {"Cl 3p": 63, "Mo 4d": 35, "the rest": 2}, "shares_within_0.3_eV_of_the_conduction_band_bottom_percent": {"Mo 4d": 60, "Cl 3p": 37, "the rest": 3}, "shares_of_the_highest_filled_state_percent": {"Cl 3p": 63, "Mo 4d": 35, "the rest": 2}, "shares_of_the_lowest_empty_state_percent": {"Mo 4d": 62, "Cl 3p": 35, "the rest": 3}, "other_spins_edge_below_the_valence_band_top_eV": 0.44, "other_spins_edge_above_the_conduction_band_bottom_eV": 0.7, "top_and_bottom_have_opposite_spins": false}, "ground_state": {"method": "r²SCAN+U+rVV10", "program": "our DFT code", "energy_above_hull_meV_per_atom": 38, "magnetic_order": "ferromagnetic"}, "notes_on_the_results": {"notes": ["Part of Mo 4d lies far down, among the s bands, which pull its lower mark down to −9.2 eV, and can pull its centre too, which comes out at −3.76 eV, so neither is given as a value.", "The highest energy at which Cs 5p holds most of the states is −6.03 eV, and the next band begins 1.55 eV above that.", "The remaining notes are on the crystal's structure and ground state.", "The crystal's structure is within 0.1 Å of space group F-43m.", "The crystal's relaxation began in space group F-43m with 8 atoms in the primitive cell, and didn't keep that symmetry.", "Another structure of this formula, one built by analogy with a form of CsWCl₆, in space group C2/c, lies 36 meV per atom below the crystal.", "The electrons with a U may settle in several states, and this is the lowest that a search found in this cell.", "The gap in r²SCAN+U+rVV10 may be too narrow, but a U on Mo or W can also open a gap in a crystal that is really a metal."]}, "run_times": {"this_property": ["Our DFT code, r²SCAN+U+rVV10 single point with density of states (8 atoms, 5×5×5 k-mesh, 10×10×10 k-mesh for the density of states, spin-polarised): 52 s on 16 vCPUs (Intel Xeon)."]}}